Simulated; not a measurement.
{"formula": "CrTiF6", "space_group": "C2/m", "property": "relaxed structure and formation energy", "method": {"name": "r²SCAN+U (U = 1 eV on Cr and 1.4 eV on Ti)", "program": "dft", "known_error": "On oxides and halides with a U in our tests, it missed measured formation enthalpies by 0.03 eV per atom and volumes by 1% on average. Its competing phases and elements may have used any of our builds. Put on one zero, their energies agreed within 0.13 meV per atom in nine of ten, but about one magnetic run in fifty ended in another state."}, "notes": ["DFT took every step of the relaxation. No distortion of lower symmetry was looked for, except any that an order of spins or orbitals brings, so the crystal may be unstable against one.", "The hull is built from a list of measured and predicted phases of these elements, in the same method. Most of those were relaxed by a learned potential and then loosely by DFT, which in a few left the potential's cell as it was.", "The energies of the metals with a U, and of O₂, F₂ and Cl₂, each have a shift that is fitted to measured formation enthalpies.", "In our tests on fluorides of Cr and Co, the method favoured the metal's higher valence by about 0.2 eV per metal atom, which bears on the energy above the hull.", "A label such as F1 counts that element's sites, in the structure's order.", "The formation energy is relative to Cr's fitted energy, Ti's fitted energy and F₂'s fitted energy.", "In our tests on five chlorides and bromides, the gap in r²SCAN with a U was up to 1.5 eV too narrow. We have tested no fluoride, whose gap may be several eV too narrow.", "r²SCAN+U can choose the wrong magnetic order, or give one to a crystal that really has none."], "caution": "Some of these results are doubtful; see the notes after them.", "values": {"formation_energy_eV_per_atom": -3.36, "energy_above_hull_meV_per_atom": 3, "band_gap_eV": 1.24, "gap_is_direct": false, "least_direct_gap_eV": 1.27, "density_g_per_cm3": 3.37, "volume_Å3_per_atom": 13.16, "magnetic_order": "ferromagnetic", "kind_of_order_is_decided_in_this_method": false, "net_moment_μB_per_formula_unit": 4.0, "dimensions_of_bonding": 3, "is_polar": false, "nearest_neighbours_Å": {"Cr–F": 1.91, "Ti–F": 1.96}, "neighbours": {"Cr": "6 F at 1.91 Å [CrF₆ octahedron]", "Ti": "6 F (4 at 1.96 and 2 at 2.00 Å) [TiF₆ octahedron]", "F1": "1 Cr at 1.91 Å and 1 Ti at 2.00 Å (Cr–F–Ti 143°)", "F2": "1 Cr at 1.91 Å and 1 Ti at 1.96 Å (Cr–F–Ti 154°)"}, "shortest_distances_of_other_pairs_Å": {"Cr–Ti": 3.7}, "lowest_mixture_of_other_formulas": [{"formula": "CrF3", "space_group": "R-3c", "share_of_atoms": 0.5, "formation_energy_eV_per_atom": -3.044, "structure_is_from": "the Materials Project"}, {"formula": "TiF3", "space_group": "C2/c", "share_of_atoms": 0.5, "formation_energy_eV_per_atom": -3.682, "structure_is_from": "the Materials Project"}], "energy_above_that_mixture_meV_per_atom": 3, "lower_form_from_a_second_start": {"space_group": "P-1", "cell": {"a": 4.995, "b": 5.043, "c": 5.374, "alpha": 90.01, "beta": 117.63, "gamma": 119.22}, "sites": [["Cr", "1a", 0, 0, 0], ["Ti", "1g", 0, 0.5, 0.5], ["F", "2i", 0.1141, 0.8725, 0.7461], ["F", "2i", 0.1254, 0.7525, 0.2414], ["F", "2i", 0.4901, 0.3572, 0.2373]]}}, "structure": {"cell": {"a": 9.042, "b": 5.544, "c": 5.129, "beta": 125}, "sites": [["Cr", "2a", 0, 0, 0], ["Ti", "2d", 0, 0.5, 0.5], ["F", "4i", 0.2446, 0, 0.3665], ["F", "8j", 0.0582, 0.2441, 0.8089]], "relaxed_in": "r²SCAN+U (U = 1 eV on Cr and 1.4 eV on Ti)", "before_relaxation": {"source": "a calculated one from the Alexandria database", "space_group": "C2/m", "cell": {"a": 9.641, "b": 5.583, "c": 5.417, "beta": 123.2}, "sites": [["Cr", "2a", 0, 0, 0], ["Ti", "2d", 0, 0.5, 0.5], ["F", "4i", 0.2762, 0, 0.3677], ["F", "8j", 0.0423, 0.2582, 0.7823]]}}, "notes_on_the_results": {"notes": ["A second start reached a lower form with another magnetic state, so the kind of order isn't decided.", "Through its 6 F, Cr shares corners with 6 Ti. Through its 6 F, Ti shares corners with 6 Cr.", "Started from a learned potential's guess instead, DFT relaxes the crystal into another form, with space group P-1 and 12.51 Å³ per atom, which is 5 meV per atom lower, and which the energy above the hull doesn't count. That form is antiferromagnetic, with moments of up to 2.43 μB within atomic spheres.", "Neighbours in that form: Cr has 6 F (4 at 1.91 and 2 at 1.92 Å) [CrF₆ octahedron]. Ti has 6 F (2 at 1.96, 2 at 1.97 and 2 at 1.99 Å) [TiF₆ octahedron]. F1 has 1 Cr at 1.92 Å and 1 Ti at 1.96 Å (Cr–F–Ti 143°). F2 has 1 Cr at 1.91 Å and 1 Ti at 1.99 Å (Cr–F–Ti 142°). F3 has 1 Cr at 1.91 Å and 1 Ti at 1.97 Å (Cr–F–Ti 146°). The shortest Cr–Ti distance is 3.68 Å.", "The other values and the later notes are of the crystal, and not of that form.", "Another structure of this formula, one from our own calculations in space group P-1, lies 5 meV per atom below the crystal, which counts as a tie, and its volume is about 5% smaller.", "Occupations of the d shells' natural orbitals, out of 1 for each spin, with U = 1 eV on Cr and 1.4 eV on Ti: Cr, majority 0.97 × 3, 0.25, 0.23 and minority 0.19, 0.18, 0.08 × 3; Ti, majority 0.96, 0.18, 0.17, 0.10 × 2 and minority 0.17, 0.16, 0.08 × 2, 0.06.", "The electrons with a U may settle in several states, and this is the lowest that a search found in this cell.", "The band gap is indirect, from the zone-boundary point k = (0, 0, 0.5) to Γ. Both edges of the gap belong to the majority spin. The least direct gap within one spin lies at a point near k = (0.57, 0, 0.01). Here k is in the reciprocal axes of the conventional cell."]}, "run_times": {"relaxation_and_ground_state": ["The learned potential PET-OMat, first guess at the structure, which DFT may not use (8 atoms): 11 s on 4 vCPUs (AMD EPYC).", "r²SCAN+U single point, 43 runs: from 5 s (8 atoms, 105 k-points, light settings) to 23 s (8 atoms, 336 k-points, spin-polarised, light settings) on 4 vCPUs (AMD EPYC), summing to 9.0 min.", "r²SCAN+U single point, 29 runs (spin-polarised): from 7 s (16 atoms, 54 k-points, light settings) to 52 s (32 atoms, 96 k-points) on 16 vCPUs (AMD EPYC), summing to 6.9 min.", "r²SCAN+U search for the lowest filling of the orbitals, 6 runs (spin-polarised, light settings): from 6 s (8 atoms, 3×3×3 k-mesh) to 3.4 min (16 atoms, 18 k-points) on 4 vCPUs (AMD EPYC), summing to 4.7 min.", "r²SCAN+U relaxation, 13 runs (spin-polarised): from 7 s (8 atoms, 105 k-points, 2 steps) to 50 s (16 atoms, 54 k-points, 13 steps) on 16 vCPUs (AMD EPYC), summing to 4.0 min.", "r²SCAN+U single point, 10 runs (spin-polarised): from 12 s (8 atoms, 96 k-points, light settings) to 55 s (8 atoms, 294 k-points, light settings) on 4 vCPUs (AMD EPYC), summing to 3.6 min.", "r²SCAN+U single point, 18 runs (spin-polarised): from 9 s (16 atoms, 48 k-points, light settings) to 92 s (32 atoms, 32 k-points, light settings) on 16 vCPUs (AMD EPYC), summing to 9.4 min.", "r²SCAN+U relaxation, 8 runs (spin-polarised): from 24 s (16 atoms, 54 k-points, 2 steps) to 18 min (16 atoms, 48 k-points, 32 steps) on 16 vCPUs (AMD EPYC), summing to 25 min.", "r²SCAN+U relaxation, with its SCF unconverged (16 atoms, 48 k-points, spin-polarised): 45 s on 16 vCPUs (AMD EPYC).", "r²SCAN+U single point with band energies, 2 runs (8 atoms, 384 k-points, spin-polarised): 9 s (bands at 45 k-points) and 12 s (bands at 152 k-points) on 16 vCPUs (AMD EPYC).", "Together these used 14 vCPU-hours."]}}